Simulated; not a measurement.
{"formula": "Sc2Pd2Bi", "space_group": "P4/mbm", "property": "electric field gradients and quadrupole couplings", "method": {"name": "r²SCAN", "program": "our DFT code", "known_error": "In our tests on 74 crystals, 83 quadrupole couplings of various elements lay typically 10% from the measured ones, and within 25% four times in five, though small ones can be far off."}, "notes": ["The gradients are for atoms at rest. Vzz is the tensor's principal value of largest size. A coupling is the size of eQVzz/h, for the isotope's tabulated quadrupole moment Q (Stone, IAEA, INDC(NDS)-0833, 2021, and for Bi arXiv:2503.19488). The gradients are calculated with harder PAW data than usual, which can change the gradients at elements other than Bi by about a tenth.", "Spin–orbit coupling is left out, which can move the gradients at and beside Bi. In our tests it moved some heavy elements' by next to nothing, and Bi's in Bi₂Se₃ by over half.", "The gradient at Pd is what is left of large parts that cancel. In our repeats of gradients over 0.3 × 10²¹ V/m² that passed our other checks, our DFT code's and VASP's sizes differed by over a quarter at 3 of 36 sites of Pd and 12 of 55 of Pt."], "caution": "Some of these results are doubtful; see the notes after them.", "structure": {"cell": {"a": 7.65, "c": 3.381}, "sites": [["Sc", "4g", 0.1644, 0.6644, 0], ["Pd", "4h", 0.3724, 0.8724, 0.5], ["Bi", "2b", 0, 0, 0.5]], "relaxed_in": "r²SCAN", "starting_structure": "a calculated one from the Open Quantum Materials Database"}, "values": {"sites": {"Sc": {"Vzz_1e21_V_per_m2": 3.62, "asymmetry": 0.73, "isotope": "45Sc", "quadrupole_coupling_size_MHz": 19.3, "highest_NQR_line_MHz": 3.89}, "Pd": {"Vzz_1e21_V_per_m2": -7.05, "asymmetry": 0.4, "isotope": "105Pd", "quadrupole_coupling_size_MHz": 112, "highest_NQR_line_MHz": 32.8}, "Bi": {"Vzz_1e21_V_per_m2": 18.3, "asymmetry": 0.0, "Vzz_axis": "along c", "isotope": "209Bi", "quadrupole_coupling_size_MHz": 187, "highest_NQR_line_MHz": 31.2}}}, "ground_state": {"method": "r²SCAN", "program": "our DFT code", "energy_above_hull_meV_per_atom": 91, "magnetic_order": "none"}, "notes_on_the_results": {"notes": ["At Bi, a coarser mesh of k-points changes the gradient by 11%.", "By Löwdin's projections, Bi's p orbital along the axis of Vzz holds 1.12 electrons, and the two across it 1.26 each on average. These counts move charge from anions to cations, so they compare only between sites with like neighbours, and to about 0.03 electron. In our tests an imbalance of under 0.2 electron followed the gradient poorly.", "At Sc and Pd, a coarser mesh of k-points may change the gradient by up to a quarter, or by 0.04 × 10²¹ V/m² where it is small."]}, "run_times": {"this_property": ["Our DFT code, r²SCAN single point with electric field gradients, 2 runs (10 atoms, 800 eV cutoff): 26 s (980 k-points) and 36 s (2,106 k-points) on 16 vCPUs (AMD EPYC).", "Our DFT code, r²SCAN single point (10 atoms, 450 k-points): 34 s on 4 vCPUs (AMD EPYC).", "Together these used 19 vCPU-minutes."]}}